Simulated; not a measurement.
{"formula": "CuMgCl3", "space_group": "P2_1/m", "property": "spin–orbit splittings at the band edges", "method": {"name": "r²SCAN with spin–orbit coupling", "program": "dft", "known_error": "In our tests on 11 semiconductors with no atom heavier than tellurium, r²SCAN's split-off energies were typically 5% under the measured ones (in Carrier and Wei, arXiv:cond-mat/0403409), while its gaps are usually too narrow, and its spin splittings have had only one test against measurement (Sakano et al., arXiv:1205.3005)."}, "notes": ["The bands, and so the gap, were made self-consistent with spin–orbit coupling, with no atom moved.", "The crystal has an inversion, which with time reversal keeps every level twofold, so no band's spins are split.", "The remaining notes are on the crystal's structure and ground state.", "r²SCAN binds monovalent Cu in halides too weakly against divalent Cu and the metal, by 0.3 to 0.5 eV for each Cu atom in our tests against measurement. So it makes the real CuCl, CuBr and CuI unstable, and halides with less Cu too stable.", "r²SCAN+rVV10 puts Cu's and Ag's filled d levels too high, so such a compound's gap is typically 1 to 2 eV too narrow, and can close."], "caution": "The crystal's structure or ground state is in some doubt; see the notes after the results.", "values": {"r²SCAN_gap_without_the_coupling_eV": 2.51, "r²SCAN_gap_with_the_coupling_eV": 2.49, "valence_top_at": "Γ", "conduction_bottom_at": "Γ", "valence_spin_splitting_meV": 0, "valence_spin_splitting_coefficient_α_eV_Å": 0, "conduction_spin_splitting_meV": 0, "conduction_spin_splitting_coefficient_α_eV_Å": 0}, "structure": {"cell": {"a": 6.428, "b": 3.7, "c": 8.757, "beta": 91.53}, "sites": [["Cu", "2e", 0.1105, 0.25, 0.3489], ["Mg", "2e", 0.4102, 0.25, 0.8308], ["Cl", "2e", 0.0888, 0.25, 0.6662], ["Cl", "2e", 0.4522, 0.25, 0.3277], ["Cl", "2e", 0.7283, 0.25, 0.0036]], "relaxed_in": "r²SCAN+rVV10", "starting_structure": "a calculated one from the Alexandria database"}, "ground_state": {"method": "r²SCAN+rVV10", "program": "dft", "energy_above_hull_meV_per_atom": 42, "magnetic_order": "none"}, "notes_on_the_results": {"notes": ["Without the coupling, neither edge is a threefold level that lies clear of the other bands, so no split-off energy is given.", "The remaining notes are on the crystal's structure and ground state.", "The crystal's relaxation moved far from the starting structure.", "The crystal's strongest bonds, judged by their lengths, formed layers before its relaxation, and now form a three-dimensional network."]}, "run_times": {"this_property": ["r²SCAN single point, 2 runs (10 atoms): 8 s (48 k-points) and 25 s (168 k-points) on 4 vCPUs (Intel Xeon).", "r²SCAN single point with band energies, 2 runs (10 atoms, 48 k-points): 8 s (bands at 11 k-points) and 15 s (bands at 98 k-points) on 4 vCPUs (Intel Xeon).", "r²SCAN+SOC single point with band energies (10 atoms, 48 k-points, with a search for the band edges over many further k-points): 14 s on 16 vCPUs (Intel Xeon).", "Together these used 7.5 vCPU-minutes."]}}